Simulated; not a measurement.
{"formula": "Cs3AgMn2Br8", "space_group": "P-3m1", "property": "refractive index and optical absorption", "method": {"name": "r²SCAN+U+rVV10 by independent particles, moved to HSE06's gap, without excitons, local fields, phonons or spin–orbit coupling", "program": "dft", "known_error": "We have no test on magnets, and in our tests on 54 other crystals with direct gaps over 1.2 eV, it missed the refractive index measured below the gap by 3% on average."}, "notes": ["In a magnet one shift for all transitions is crude, and those within an ion's own shell, which colour many such crystals, are missing.", "The onsets share the error of HSE06's gap. We have no test on such magnets, and in our tests on 44 magnetic insulators of 3d metals HSE06 missed the measured gap by 0.7 eV on average.", "The remaining notes are on the crystal's structure and ground state.", "In our tests on five chlorides and bromides, the gap in r²SCAN with a U was up to 1.5 eV too narrow.", "r²SCAN+U+rVV10 can choose the wrong magnetic order, or give one to a crystal that really has none."], "caution": "Some of these results are doubtful; see the notes after them.", "structure": {"cell": {"a": 7.633, "c": 9.996}, "sites": [["Cs", "1a", 0, 0, 0], ["Cs", "2d", "1/3", "2/3", 0.3839], ["Ag", "1b", 0, 0, 0.5], ["Mn", "2d", "1/3", "2/3", 0.7952], ["Br", "2d", "1/3", "2/3", 0.0396], ["Br", "6i", 0.1624, 0.8376, 0.6849]], "relaxed_in": "r²SCAN+U+rVV10 (U = 1.7 eV on Mn)", "starting_structure": "a calculated one from the Alexandria database"}, "values": {"refractive_index_at_long_wavelengths": 1.78, "electronic_permittivity": 3.16, "refractive_index_at_589_nm": 1.82, "refractive_index_at_589_nm_by_polarisation": {"across c": 1.8, "along c": 1.84}, "birefringence_at_long_wavelengths": 0.039, "birefringence_at_589_nm": 0.041, "abbe_number": 28, "onset_of_direct_absorption_at_1_per_μm_eV": 4.3, "onset_above_band_gap_eV": 0.55, "onset_of_direct_absorption_at_10_per_μm_eV": 5.0, "direct_absorption_at_589_nm_per_μm": 0, "efficiency_of_an_ideal_solar_cell_0.5_μm_thick_by_direct_absorption_percent": 0.0}, "ground_state": {"method": "r²SCAN+U+rVV10", "program": "dft", "energy_above_hull_meV_per_atom": 57, "magnetic_order": "antiferromagnetic"}, "notes_on_the_results": {"notes": ["Every transition is moved up by 0.73 eV, which makes the least direct gap 3.78 eV, as in HSE06. The band gap in HSE06 is 3.75 eV, and without phonons nothing is absorbed between the two.", "The transition across r²SCAN+U+rVV10's least direct gap is forbidden or nearly so: its Kane energy 2|p|²/m is under 0.01 eV. The first transition at that point whose mean Kane energy is 1 eV or more lies 0.51 eV higher.", "Direct absorption that is under 1 per μm, but can still matter in a thick piece, begins at the least direct gap of 3.78 eV.", "Some polarisation reaches 1 per μm at 4.27 eV, and at 4.60 eV all of them do, a spread of 0.33 eV. By axis, it is first reached at 4.28 eV across c and 4.60 eV along c.", "Up to 11 eV, the mean ε₂, smoothed by 0.1 eV, has peaks of 3.2 at 6.2 eV and 3.8 at 8.8 eV.", "The order of its spins splits polarisations that the given structure makes alike, so the spread of the onsets is unsure, and the birefringence may owe something to that order."]}, "run_times": {"this_property": ["HSE06 single point with band energies (28 atoms, 4 k-points, bands at 6 k-points, spin-polarised): 99 s on 32 vCPUs (Intel Xeon).", "r²SCAN+U+rVV10 single point with independent-particle optics (28 atoms, 72 k-points, 322 bands, k·p interpolation between the k-points, spin-polarised): 8.8 min on 16 vCPUs (Intel Xeon).", "r²SCAN+U+rVV10 single point with independent-particle optics (28 atoms, 72 k-points, 1 k-point for the optics, 88 empty bands, spin-polarised): 2.4 min on 16 vCPUs (Intel Xeon).", "Together these used 3.9 vCPU-hours."]}}